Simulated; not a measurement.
{"formula": "Nb2P4O15", "space_group": "P2_1", "property": "electronic permittivity and Born charges", "method": {"name": "HSE06 perturbation theory, with the ions held, on the structure from r²SCAN", "program": "dft", "known_error": "In our tests of HSE06 on 19 crystals without moments, the electronic permittivity was typically 2% from the measured one, and at worst 35% too low."}, "notes": ["The indices and the reflectance, at normal incidence, hold well below the gap and above the vibrations, and the polarisability is by Clausius and Mossotti's relation. A single permittivity is a mean over directions, and the single index and the reflectance follow from the mean electronic permittivity. The principal indices are listed lowest first, and the birefringence is their spread.", "Tensors have x along a and y in the plane of a and b, and a Born tensor is that of the atom at its site's listed position, with a row for each direction of the field. An element's sites are numbered in the structure's order.", "The structure's stability wasn't tested in HSE06.", "The remaining notes are on the crystal's structure and ground state.", "In a wide-gap oxide of Ti, V, Nb, Ta, Mo or W, the gap in r²SCAN is typically 0 to 15% below the measured edge of absorption, by our tests."], "structure": {"cell": {"a": 8.435, "b": 6.649, "c": 10.951, "beta": 105.79}, "sites": [["Nb", "2a", 0.1961, 0, 0.4017], ["Nb", "2a", 0.2158, 0.9766, 0.8975], ["P", "2a", 0.1732, 0.6731, 0.1432], ["P", "2a", 0.1901, 0.2971, 0.6577], ["P", "2a", 0.413, 0.6149, 0.6113], ["P", "2a", 0.4163, 0.3512, 0.1456], ["O", "2a", 0.0153, 0.5566, 0.094], ["O", "2a", 0.0355, 0.4152, 0.5983], ["O", "2a", 0.1606, 0.2149, 0.3159], ["O", "2a", 0.1707, 0.809, 0.7769], ["O", "2a", 0.1735, 0.809, 0.2534], ["O", "2a", 0.1993, 0.2271, 0.7909], ["O", "2a", 0.2193, 0.1273, 0.5739], ["O", "2a", 0.2218, 0.7826, 0.0376], ["O", "2a", 0.2815, 0.7108, 0.5113], ["O", "2a", 0.3089, 0.1986, 0.0661], ["O", "2a", 0.319, 0.5193, 0.1975], ["O", "2a", 0.3451, 0.4425, 0.6823], ["O", "2a", 0.4463, 0.0215, 0.4294], ["O", "2a", 0.464, 0.957, 0.9143], ["O", "2a", 0.4818, 0.7692, 0.7213]], "relaxed_in": "r²SCAN", "starting_structure": "a calculated one from the Materials Project"}, "values": {"electronic_permittivity": 2.73, "refractive_index": 1.65, "principal_refractive_indices": [1.637, 1.645, 1.671], "birefringence": 0.035, "reflectance_below_the_gap": 0.06, "electronic_polarisability_Å3_per_formula_unit": 25.8, "electronic_permittivity_tensor": [[2.76, 0, -0.05], [0, 2.71, 0], [-0.05, 0, 2.72]], "born_charges_e": [{"site": "Nb1", "mean": 5.41, "tensor": [[5.6, -0.04, -0.28], [0.7, 5.12, 0.9], [-0.13, 0.43, 5.5]]}, {"site": "Nb2", "mean": 5.33, "tensor": [[5.56, 0.14, -0.3], [-0.73, 5.01, -0.38], [-0.32, -1.05, 5.4]]}, {"site": "P1", "mean": 4.6, "tensor": [[4.63, 0.21, 0.27], [0.09, 4.64, -0.19], [-0.93, 0.11, 4.53]]}, {"site": "P2", "mean": 4.42, "tensor": [[4.47, -0.43, 0.27], [0.18, 4.52, -0.52], [-0.66, 0.53, 4.28]]}, {"site": "P3", "mean": 4.13, "tensor": [[4.48, 0.02, -0.58], [-0.27, 4.08, -0.25], [0.36, 0.52, 3.82]]}, {"site": "P4", "mean": 4.07, "tensor": [[4.39, 0.18, -0.67], [-0.02, 3.98, -0.15], [0.46, -0.03, 3.84]]}, {"site": "O1", "mean": -2.05, "tensor": [[-3.49, -1.05, -0.35], [-1.15, -1.56, -0.23], [-0.01, -0.19, -1.11]]}, {"site": "O2", "mean": -2.04, "tensor": [[-3.45, 1.12, -0.45], [1.17, -1.56, 0.4], [-0.18, 0.13, -1.12]]}, {"site": "O3", "mean": -1.21, "tensor": [[-0.75, 0.02, 0.03], [-0.07, -1.75, 0.62], [0.05, 0.64, -1.13]]}, {"site": "O4", "mean": -1.18, "tensor": [[-0.75, 0.01, 0.06], [0.06, -1.33, -0.72], [0.05, -0.66, -1.47]]}, {"site": "O5", "mean": -2.1, "tensor": [[-1.17, 0.21, 0.29], [0.19, -2.17, -1.55], [0.47, -1.59, -2.95]]}, {"site": "O6", "mean": -1.99, "tensor": [[-1.14, -0.14, 0.24], [-0.16, -2.15, 1.45], [0.35, 1.25, -2.67]]}, {"site": "O7", "mean": -2.06, "tensor": [[-1.27, 0.59, 0.64], [0.39, -1.96, -1.28], [0.65, -1.45, -2.95]]}, {"site": "O8", "mean": -2.18, "tensor": [[-1.45, -0.61, 0.75], [-0.55, -2.09, 1.47], [0.94, 1.59, -3.01]]}, {"site": "O9", "mean": -1.73, "tensor": [[-1.38, 0.39, -0.33], [0.48, -1.97, 0.82], [-0.53, 0.88, -1.82]]}, {"site": "O10", "mean": -1.7, "tensor": [[-1.29, -0.45, -0.29], [-0.39, -1.87, -0.84], [-0.42, -0.93, -1.95]]}, {"site": "O11", "mean": -1.98, "tensor": [[-2.37, 1.32, 0.03], [1.27, -2.46, 0.06], [-0.01, 0.07, -1.11]]}, {"site": "O12", "mean": -1.96, "tensor": [[-2.38, -1.31, 0.28], [-1.26, -2.41, 0.43], [0.11, 0.09, -1.09]]}, {"site": "O13", "mean": -1.95, "tensor": [[-3.64, -0.69, 0.21], [-0.7, -1.17, -0.01], [0.12, 0.11, -1.04]]}, {"site": "O14", "mean": -1.9, "tensor": [[-3.47, 0.69, 0.45], [0.67, -1.19, -0.12], [0.19, -0.06, -1.03]]}, {"site": "O15", "mean": -1.92, "tensor": [[-1.13, -0.13, -0.28], [-0.2, -1.68, -1.24], [-0.56, -1.22, -2.94]]}]}, "ground_state": {"method": "r²SCAN", "program": "dft", "energy_above_hull_meV_per_atom": 15, "magnetic_order": "none"}, "notes_on_the_results": {"notes": ["The remaining notes are on the crystal's structure and ground state.", "The crystal's relaxation began in space group P1 with 42 atoms in the primitive cell, and ended within 0.03 Å of the higher symmetry of space group P2_1."]}, "run_times": {"this_property": ["HSE06 single point (42 atoms, 8 k-points): 38 s on 16 vCPUs (AMD EPYC).", "HSE06 DFPT permittivity and Born charges with their ground state (42 atoms, 8 k-points, further k-points of its own for the field's response): 2.8 min on 32 vCPUs (Intel Xeon).", "Together these used 1.7 vCPU-hours."]}}